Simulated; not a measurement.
{"property": "XPS core-level shifts at a defect", "host": "zinc-blende InP", "formula": "InP", "space_group": "F-43m", "defect": "P on a site of In next to Si on a site of In", "symbol": "P_In–Si_In(+1)", "charge": 1, "series": ["Core-level shifts of Si in zinc-blende InP", "Core-level shifts of the host's atoms around a guest on a site of In next to P on a site of In in zinc-blende InP"], "method": "Every value is calculated by DFT, and not measured, in the plane-wave PAW program VASP 6.6.1. The cell has 216 sites, on a lattice from r²SCAN in our DFT code, with one mean-value k-point, a cutoff of 320 eV and the PAW files In, P_GW and Si_GW. The In that gets a hole has In_d instead, whose d shell is in the valence, both with the hole and without, but not in the relaxation or the table of atoms. The start is the lowest state of this charge in an earlier search of many sites, shapes and spins, in r²SCAN and HSE06. Its relaxation is in the meta-GGA r²SCAN, as a closed shell. That state's bonds, charges and core levels are used to choose at most three atoms, within 5.5 Å of the defect. On that structure, r²SCAN, the screened hybrid HSE06 and the GGA PBEsol give each one's binding energy as the difference of two total energies (ΔSCF), without and with a whole core hole. Its electron leaves the cell, the valence electrons relax, and the atoms and the other core electrons are held. The hole has no spin, and there is no spin–orbit coupling. Such an energy holds a constant of the PAW file, so only its shift is given, from a reference in the same supercell. Our own code aligns each cell with the perfect one by its far atoms' core levels, and takes out the potential of a charged defect's images, as Kumagai and Oba's point charges (Phys. Rev. B 89, 195205) in the crystal's calculated static permittivity. Bader charges are from critic2, with the smooth valence density summed in the whole density's basins, so they can differ from all-electron ones. The warm-ups start from neutral atoms' density, which in a charged cell draws a harmless warning from VASP's mixer (BRMIX).", "definitions": "A positive shift is to a higher binding energy. It's that between two peaks of one sample, with one Fermi level, in the limit of few defects. A defect that moves the Fermi level also moves all the peaks together, which isn't counted. A charged defect's own potential is counted, with no screening by free carriers or by a nearby defect of the other sign. The initial-state part is from the Kohn–Sham core level in the ground state, and the screening part is the rest, which is negative where the electrons screen the hole better than at the reference. The final state is the one that an SCF with a closed shell reached, and there are no satellites, widths or intensities. Few atoms lie beside a dilute defect, so a shift doesn't show that its peak could be seen. A small v is a vacancy.", "lab_check": "This method missed its lab check, whose mark was a mean miss of 25%. On 36 shifts of a host's atom with one or two known bonds changed, r²SCAN's mean miss was 0.63 eV, or 56% of the measured shifts' mean size (59% in HSE06 and 52% in PBEsol). Of the 34 that were measured at 0.3 eV or more, it gave 33 the right sign and 1 almost no shift, but it gave the smaller shift of Si–H in silicon the wrong sign. All are lines of O, C, Si, Ge or As, so no metal's line was checked, and none was measured at a lone defect in a bulk crystal. They are of the same bond at a surface, at an interface or in a film, where its strain, screening and charge differ. Our shift was too large in 13 of the 14 where our defect was charged (mostly O–H), and too small in 15 of the 22 where it was neutral. On 6 shifts between two forms of a guest, mostly in heavily doped or implanted samples, r²SCAN's mean miss was 2.55 eV (89%), with every sign right. Most of that miss is from two shifts in SiO₂ between forms of opposite charge, which it made about 2.5 times too large.", "known_error": "In our tests in r²SCAN, a cell about twice as large moved 35 shifts at 16 charged defects by a mean 0.02 eV (1.5% of their mean size) and at most 0.08, and 12 shifts at 6 neutral ones by a mean 0.04 eV (6%) and at most 0.15, at a deep defect in silicon. A cutoff of 600 eV with harder PAW files for the light elements moved 20 shifts by a mean 0.01 eV (0.7%). Like atoms' core levels in the perfect cells differ by up to 0.04 eV, and mostly by under 0.01, so a shift of under 0.1 eV means little. Searching 61 defects again, with three times the random moves, found a lower state at 7 of their 183 stable charges (4%).", "notes": ["With one k-point, atoms that should be alike beside a deep defect in silicon can differ in their places and shifts, and the most shifted of them is the one given. This host's narrow gap probably gives it the same error.", "In our tests on a few gas molecules, the frozen core of this PAW file for Si made Si 2p shifts about 10% larger than all-electron ΔSCF's in PySCF with bonds to F or Cl, and about 20% with bonds to O.", "In our tests on a few gas molecules, the frozen core of this PAW file for P made P 2p shifts about 8% larger than all-electron ΔSCF's in PySCF."], "lines": [{"line": "Si 2p", "atom": "Si1", "which": "the defect's own Si", "neighbours_in_r²SCAN": "4 P at 2.20 to 2.31 Å", "Bader_charge_in_r²SCAN_e": 1.88, "against": "the line of Si_In(+1) in the same crystal", "shift_eV": {"r²SCAN": -0.51, "HSE06": -0.53, "PBEsol": -0.46}, "agreement_between_methods": "The three methods agree on the sign. They span 0.07 eV, or 14% of their mean size.", "parts_in_r²SCAN_eV": {"initial_state": -0.5, "screening": -0.01}, "alignment_and_images_included_in_r²SCAN_eV": -0.02, "reference_sites_in_r²SCAN": [{"neighbours": "4 P at 2.30 Å", "Bader_charge_e": 1.84}]}, {"line": "P 2p", "atom": "P2", "which": "part of the defect itself, on no site of P's own or sharing one", "neighbours_in_r²SCAN": "3 P at 2.24 to 2.27 Å", "Bader_charge_in_r²SCAN_e": 0.11, "against": "the line of P in the perfect crystal", "shift_eV": {"r²SCAN": 1.91, "HSE06": 1.9, "PBEsol": 1.72}, "agreement_between_methods": "The three methods agree on the sign. They span 0.19 eV, or 10% of their mean size.", "parts_in_r²SCAN_eV": {"initial_state": 1.66, "screening": 0.25}, "alignment_and_images_included_in_r²SCAN_eV": 0.14, "reference_sites_in_r²SCAN": [{"neighbours": "4 In at 2.56 Å", "Bader_charge_e": -0.82}]}, {"line": "In 3d", "atom": "In17", "which": "of the In at and around the defect, the one with the largest initial-state shift, which is on or near a site of its own, 4.1 Å from the nearest part of the defect", "neighbours_in_r²SCAN": "4 P at 2.54 to 2.64 Å", "Bader_charge_in_r²SCAN_e": 0.83, "against": "the line of In in the perfect crystal", "shift_eV": {"r²SCAN": 0.45, "HSE06": 0.47, "PBEsol": 0.41}, "agreement_between_methods": "The three methods agree on the sign. They span 0.06 eV, or 14% of their mean size.", "parts_in_r²SCAN_eV": {"initial_state": 0.46, "screening": -0.01}, "alignment_and_images_included_in_r²SCAN_eV": 0.14, "reference_sites_in_r²SCAN": [{"neighbours": "4 P at 2.56 Å", "Bader_charge_e": 0.82}]}], "structure_in_r²SCAN": {"shape": "One Si lies on a 4-fold site of In, with 4 P at 2.20 to 2.31 Å. One P lies on a 4-fold site of In, with 3 P at 2.24 to 2.27 Å. Those two atoms are 4.55 Å apart.", "largest_force_eV_per_Å": 0.03, "triplet_above_the_closed_shell_at_this_structure_and_k_point_eV": 1.17, "references": {"Si_In(+1)": "One Si lies on a 4-fold site of In, with 4 P at 2.30 Å."}, "primitive_cell_Å": ["2.9534 -2.9534 0.0000", "-2.9534 0.0000 -2.9533", "2.9534 2.9534 0.0000"], "supercell_matrix": [[-3, -6, -3], [-3, 0, 3], [-3, 0, -3]], "nearest_image_Å": 17.7}, "run_times": ["r²SCAN relaxation in VASP, with core levels and a triplet's single point, 2 runs (216 atoms): 985 to 1,210 s each on 16 vCPUs (AMD EPYC).", "r²SCAN relaxation of the perfect cell in VASP, with core levels (216 atoms): 286 s on 16 vCPUs (Intel Xeon).", "r²SCAN single point in VASP, and its Bader charges in critic2, 3 runs (216 atoms): 423 to 682 s each on 16 vCPUs (AMD EPYC).", "r²SCAN single points without a core hole and with each, in VASP, from a semilocal warm-up, 5 runs (216 atoms): 690 to 2,319 s each on 16 vCPUs (AMD EPYC, Intel Xeon).", "HSE06 single point without a core hole, in VASP, from a semilocal warm-up, 5 runs (216 atoms): 1,470 to 2,700 s each on 16 vCPUs (AMD EPYC, Intel Xeon).", "HSE06 single point with a core hole, in VASP, from a semilocal warm-up, 6 runs (216 atoms): 1,569 to 2,738 s each on 16 vCPUs (AMD EPYC, Intel Xeon).", "PBEsol single points without a core hole and with each, in VASP, from a semilocal warm-up, 5 runs (216 atoms): 291 to 674 s each on 16 vCPUs (AMD EPYC, Intel Xeon).", "PBEsol single point without a core hole, in VASP, from a semilocal warm-up (216 atoms): 126 s on 16 vCPUs (Intel Xeon)."]}